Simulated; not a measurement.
{"formula": "Mg2Pt3In", "space_group": "P-3m1", "property": "orbital make-up of the electronic states", "method": {"name": "r²SCAN, with Löwdin's projections of the states", "program": "our DFT code", "known_error": "In our tests on 61 crystals, our DFT code and VASP agreed within 0.05 eV on a centre and 1 point on a share nine times in ten, but another choice of orbitals often changes a share by 10 to 60% of itself, and typically moves a centre by 0.1 eV, or by 0.3 for an early metal's d and 0.7 for a metal's p."}, "notes": ["Our DFT code projects the states on free atoms' orbitals, made orthogonal by Löwdin's method, and our own script averages over energy, so counts and shares are approximate.", "A shell's centre is the mean energy of the middle 80% of its filled states, over all its element's atoms, and its marks are the means around their 10% and 90% points. Its count includes its share of the bonds, so a formally empty shell has one too.", "Energies are from the Fermi level, and states are counted down to −12 eV, or −17 for In 5s and In 5p. A shell may have gaps between its marks, so its centre is a mean and needn't be a level. Weight in a distant band can pull a mark far out, and the centre too.", "Densities of states are of both spins, and are converged to about 5%, except beside narrow peaks and in dips. Those at the Fermi level are averaged over about 0.1 eV, so beside a steep edge they take in its tail.", "The rest of the states lies in shells that aren't named, such as most elements' outer s, or in no orbital, as between the atoms. Most metals' empty p shells aren't projected on, so their neighbours' counts and shares take in part of that weight.", "These states are calculated without spin–orbit coupling, which would split In 5p and Pt 5d."], "caution": "The crystal's structure or ground state is in some doubt; see the notes after the results.", "values": {"filled_shells": {"Pt 5d": {"electrons_per_atom": 9.3, "centre_eV": -3.35, "lower_mark_eV": -5.0, "upper_mark_eV": -1.8}, "In 5s": {"electrons_per_atom": 1.2, "centre_eV": -7.01, "lower_mark_eV": -9.1, "upper_mark_eV": -2.3}, "In 5p": {"electrons_per_atom": 2.6, "centre_eV": -4.18, "lower_mark_eV": -6.9, "upper_mark_eV": -0.8}}, "states_at_the_fermi_level_per_eV_per_atom": 0.37, "mean_states_per_eV_per_atom_in_ranges_from_the_fermi_level": {"−1.5 to 0 eV": 0.31, "−0.3 to 0 eV": 0.41, "0 to 0.3 eV": 0.34, "0 to 1.5 eV": 0.29}, "shares_at_the_fermi_level_percent": {"Pt 5d": 45, "In 5p": 18, "In 5s": 4, "the rest": 33}, "states_at_the_fermi_level_per_eV_per_atom_of_its_element": {"Pt 5d": 0.33, "In 5s": 0.08, "In 5p": 0.4}}, "structure": {"cell": {"a": 4.514, "c": 5.537}, "sites": [["Mg", "2d", "1/3", "2/3", 0.1633], ["Pt", "1a", 0, 0, 0], ["Pt", "2d", "1/3", "2/3", 0.6733], ["In", "1b", 0, 0, 0.5]], "relaxed_in": "r²SCAN", "starting_structure": "a calculated one from the Alexandria database"}, "ground_state": {"method": "r²SCAN", "program": "our DFT code", "energy_above_hull_meV_per_atom": 42, "magnetic_order": "none"}, "notes_on_the_results": {"notes": ["Within 1.5 eV of the Fermi level the density of states, per eV and atom and averaged over about 0.1 eV, is highest (0.59) at −0.40 eV. It stays above half of that from −0.53 to +0.53 eV. Within 1.5 eV of the Fermi level it is lowest (0.13) at −0.85 eV.", "The remaining notes are on the crystal's structure and ground state.", "Another structure of this formula, one from Alexandria in space group Cmmm, lies 35 meV per atom below the crystal."]}, "run_times": {"this_property": ["Our DFT code, r²SCAN single point with density of states (6 atoms, 567 k-points, 3,468-point k-mesh for the density of states): 9 s on 16 vCPUs (AMD EPYC)."]}}